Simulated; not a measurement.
{"formula": "Rb3NaW2O8", "space_group": "P-3m1", "property": "phonon spectrum", "method": {"name": "harmonic phonons by finite displacements in r²SCAN", "program": "Our DFT code for the forces and phonopy 4.13 for the interpolation, with our own scripts for the force constants and sums", "known_error": "In our tests of r²SCAN, 11 of 136 crystals with a measured structure had an imaginary mode, and in 7 crystals whose lowest mode was at 20i to 73i cm⁻¹, VASP's lay within 9 cm⁻¹ of it."}, "notes": ["The LO–TO splitting is from Born charges and ε∞ found by perturbation theory in our DFT code with r²SCAN.", "The optical frequencies at Γ are without the shift of the longitudinal modes.", "The zone's boundary is listed only where a wave doubles the cell.", "A negative frequency is an imaginary one.", "The values leave out spin–orbit coupling.", "The remaining notes are on the crystal's structure and ground state.", "In a wide-gap oxide of Ti, V, Nb, Ta, Mo or W, the gap in r²SCAN is typically 0 to 15% below the measured edge of absorption, by our tests."], "caution": "Some of these results are doubtful; see the notes after them.", "structure": {"cell": {"a": 6.148, "c": 7.902}, "sites": [["Rb", "1a", 0, 0, 0], ["Rb", "2d", "1/3", "2/3", 0.3422], ["Na", "1b", 0, 0, 0.5], ["W", "2d", "1/3", "2/3", 0.7778], ["O", "2d", "1/3", "2/3", 0.0018], ["O", "6i", 0.1771, 0.8229, 0.6958]], "relaxed_in": "r²SCAN", "starting_structure": "a calculated one from the Materials Project"}, "values": {"has_imaginary_modes": null, "highest_frequency_cm-1": 954, "optical_frequencies_at_gamma_cm-1": [32, 32, 44, 44, 69, 81, 81, 83, 88, 88, 90, 91, 91, 92, 92, 103, 124, 126, 176, 176, 177, 290, 290, 307, 307, 327, 327, 330, 330, 331, 344, 824, 824, 834, 834, 864, 875, 946, 949], "highest_longitudinal_frequency_at_gamma_cm-1": 953, "frequencies_at_zone_boundary_cm-1": {"A": [-13, -13, 29, 29, 36, 36, 71, 75, 79, 79, 86, 86, 91, 92, 92, 98, 103, 108, 108, 115, 122, 176, 176, 185, 283, 283, 311, 311, 324, 324, 333, 333, 336, 356, 823, 823, 834, 834, 874, 918, 946, 954], "M": [34, 37, 40, 41, 51, 51, 64, 71, 73, 78, 83, 85, 86, 87, 99, 105, 119, 124, 127, 127, 138, 170, 180, 186, 281, 295, 310, 316, 317, 319, 324, 324, 349, 350, 823, 834, 845, 855, 864, 891, 945, 946], "L": [37, 44, 46, 53, 58, 69, 71, 73, 78, 83, 84, 86, 86, 95, 97, 101, 112, 114, 119, 125, 136, 169, 180, 184, 283, 302, 308, 310, 316, 317, 324, 328, 341, 342, 823, 834, 852, 852, 869, 890, 946, 948]}, "dispersion_cm-1": {"(ζ, 0, 0)": {"ζ = 0": [0, 0, 0, 32, 42, 44, 44, 69, 81, 83, 84, 88, 88, 90, 91, 91, 92, 103, 109, 124, 126, 176, 177, 193, 290, 303, 307, 307, 327, 330, 330, 331, 335, 344, 824, 824, 834, 864, 875, 884, 946, 949], "ζ = 1/4*": [21, 23, 38, 38, 47, 53, 61, 69, 72, 78, 84, 84, 87, 87, 98, 100, 109, 112, 121, 125, 126, 174, 177, 190, 285, 299, 309, 313, 322, 322, 327, 329, 340, 350, 824, 833, 834, 863, 867, 888, 946, 948], "ζ = 1/2": [34, 37, 40, 41, 51, 51, 64, 71, 73, 78, 83, 85, 86, 87, 99, 105, 119, 124, 127, 127, 138, 170, 180, 186, 281, 295, 310, 316, 317, 319, 324, 324, 349, 350, 823, 834, 845, 855, 864, 891, 945, 946]}, "(ζ, ζ, 0)": {"ζ = 0": [0, 0, 0, 32, 42, 44, 44, 69, 81, 83, 84, 88, 88, 90, 91, 91, 92, 103, 109, 124, 126, 176, 177, 193, 290, 303, 307, 307, 327, 330, 330, 331, 335, 344, 824, 824, 834, 864, 875, 884, 946, 949], "ζ = 1/3*": [29, 42, 42, 46, 46, 65, 67, 72, 72, 76, 79, 79, 92, 96, 99, 99, 118, 124, 124, 135, 135, 170, 184, 184, 278, 303, 303, 314, 319, 319, 319, 336, 346, 346, 830, 830, 849, 857, 857, 892, 945, 945], "ζ = 1/2": [34, 37, 40, 41, 51, 51, 64, 71, 73, 78, 83, 85, 86, 87, 99, 105, 119, 124, 127, 127, 138, 170, 180, 186, 281, 295, 310, 316, 317, 319, 324, 324, 349, 350, 823, 834, 845, 855, 864, 891, 945, 946]}, "(0, 0, ζ)": {"ζ = 0": [0, 0, 0, 32, 32, 44, 44, 69, 81, 81, 88, 88, 88, 90, 91, 91, 92, 92, 103, 126, 134, 176, 176, 193, 290, 290, 307, 307, 327, 327, 330, 330, 344, 353, 824, 824, 834, 834, 875, 917, 946, 953], "ζ = 1/4*": [13, 13, 22, 22, 42, 42, 42, 77, 79, 79, 87, 87, 90, 91, 91, 91, 102, 102, 103, 119, 131, 176, 176, 189, 286, 286, 309, 309, 325, 325, 332, 332, 340, 355, 824, 824, 834, 834, 874, 917, 946, 954], "ζ = 1/2": [-13, -13, 29, 29, 36, 36, 71, 75, 79, 79, 86, 86, 91, 92, 92, 98, 103, 108, 108, 115, 122, 176, 176, 185, 283, 283, 311, 311, 324, 324, 333, 333, 336, 356, 823, 823, 834, 834, 874, 918, 946, 954]}}, "density_of_states": {"bin_width_cm-1": 50, "percent_of_modes": [10, 26, 14, 7, 0, 4, 19, 0, 0, 0, 0, 0, 0, 0, 0, 0, 7, 7, 5, 0], "percent_imaginary": "<0.1"}, "mean_frequency_cm-1": null, "zero_point_energy_meV_per_atom": null, "vibrational_entropy_J_per_K_mol_atoms": null, "isochoric_heat_capacity_J_per_K_mol_atoms": null}, "ground_state": {"method": "r²SCAN", "program": "our DFT code", "energy_above_hull_meV_per_atom": 1, "magnetic_order": "none"}, "notes_on_the_results": {"notes": ["The force constants are from frozen waves at 4 distinct wavevectors, on a superlattice that is at least 12 Å across. One more wave was calculated, where the interpolation was imaginary.", "It isn't settled whether any mode is imaginary. The lowest calculated mode is 13i cm⁻¹ at A. That mode's stiffness is within the calculation's noise of zero. It has 50% of its kinetic energy on O and 48% on Rb, and moves the atoms mostly perpendicular to c. O moves furthest.", "The sums over the modes don't count as values, since they need every mode to be real, which is in doubt. With every imaginary mode taken as a real one of the same size, the sums over the zone give a mean frequency of 296 cm⁻¹, a zero-point energy of 55.0 meV per atom, and at 298 K an entropy of 31.8 and a heat capacity of 20.1 J/(K·mol of atoms). The lowest gap in the spectrum runs from 138 to 168 cm⁻¹.", "The dispersion's lines are in the reciprocal axes of the conventional cell, and run from Γ up to the wave that doubles the primitive cell. A point with * is interpolated, which is least sure for the lowest branches, and can make a real mode imaginary. At ζ = 0 the longitudinal modes have their shift for that direction. Here the interpolation may well make the lowest modes too soft."]}, "run_times": {"this_property": ["Our DFT code, r²SCAN single point, 16 runs (14 atoms): from 12 s to 26 s (both of those: 4×4×4 k-mesh) on 4 vCPUs (AMD EPYC), summing to 6.0 min.", "Our DFT code, r²SCAN single point, 40 runs: from 8 s (28 atoms, 32 k-points) to 47 s (70 atoms, 16 k-points) on 16 vCPUs, summing to 11 min.", "Our DFT code, r²SCAN DFPT permittivity and Born charges with their ground state (14 atoms, 36 k-points, further k-points of its own for the field's response): 11 s on 16 vCPUs (AMD EPYC).", "phonopy, phonon spectrum and thermal properties from given force constants (14 atoms): 8 s on 4 vCPUs (Intel Xeon).", "phonopy, phonon density of states from given force constants (14 atoms): 4 s on 4 vCPUs (Intel Xeon).", "phonopy, phonon dispersion from given force constants (14 atoms): 2 s on 4 vCPUs (Intel Xeon).", "Together these used 3.5 vCPU-hours."]}}